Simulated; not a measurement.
{"formula": "TlCuSbTe3", "space_group": "P2_1/m", "property": "Bader charges", "method": {"name": "r²SCAN+rVV10, with Bader's analysis of the density", "program": "our DFT code", "known_error": "In our tests on over 100 crystals, our DFT code's and VASP's mean charges of an element differed by 0.01 e in the median, and by about 0.3 e at most, in perchlorates, where our DFT code's match a calculation with all the electrons."}, "notes": ["Sites are numbered by element in the order of the structure's list, and are given only where an element's atoms differ by 0.05 e or more.", "A Bader charge is not an oxidation state: in a salt it's usually smaller, and in an alloy it also counts how the atoms share the space.", "Our own script averages the atoms' charges, and gives any maximum of the density on a bond between two like atoms of a non-metal or metalloid to those atoms.", "Electrons between the atoms, as in an electride, count as an atom's unless the density has a maximum there.", "The values leave out spin–orbit coupling."], "structure": {"cell": {"a": 9.499, "b": 4.161, "c": 9.607, "beta": 106.41}, "sites": [["Tl", "2e", 0.2241, 0.25, 0.1847], ["Cu", "2e", 0.5631, 0.25, 0.0661], ["Sb", "2e", 0.1429, 0.25, 0.6659], ["Te", "2e", 0.476, 0.25, 0.784], ["Te", "2e", 0.8136, 0.25, 0.5469], ["Te", "2e", 0.8546, 0.25, 0.1087]], "relaxed_in": "r²SCAN+rVV10", "starting_structure": "a calculated one from the Alexandria database"}, "values": {"mean_charges_e": {"Tl": 0.46, "Cu": 0.19, "Sb": 0.65, "Te": -0.43}, "charges_of_unlike_sites_e": {"Te1": -0.36, "Te2": -0.45, "Te3": -0.48}, "mean_basin_volumes_Å3": {"Tl": 30.1, "Cu": 14.5, "Sb": 23.9, "Te": 37.4}}, "ground_state": {"method": "r²SCAN+rVV10", "program": "our DFT code", "energy_above_hull_meV_per_atom": 28, "magnetic_order": "none"}, "run_times": {"this_property": ["Our DFT code, r²SCAN+rVV10 single point with Bader charges (12 atoms, 240 k-points): 44 s on 16 vCPUs (Intel Xeon)."]}}